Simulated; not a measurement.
{"series": "Ions by the loss of Br from IrOBrₙ, in the gas", "what_changes": "the number of Br ligands, n", "about": "These values are gathered from the members' own records, and the series may have further members that aren't given here. A pair of members is compared in the methods that have both. The methods disagree on it if two put it in opposite orders, each by more than any stated margin, and it's otherwise too close to tell if one is within that margin. Signs are counted likewise. A percentage is null where the mean size is within the margin. Agreement between methods doesn't show that they're right.", "quantities": [{"quantity": "the threshold at 0 K of dissociative attachment, with the electron on what is lost, in eV", "methods_and_checks": ["A threshold is the least energy that an electron has to bring for the parts at rest, with no barrier or resonance calculated, and a negative one means that the step gives out energy. Single points in PySCF, in a triple-zeta basis with diffuse functions (quadruple zeta for CCSD(T)), on ωB97X-D3(BJ) structures, with a shared spin–orbit shift and, unless the value is vertical, zero-point energy. A member may never have been made. Each ion has the lowest form that any start reached. Other isomers weren't searched for, and may lie lower. Thresholds of attachment aren't checked against measurements."], "members": [{"member": "e⁻ + IrOBr → IrO + Br⁻", "note": "The methods disagree on the spin of IrO: the doublet is lower in r²SCAN-D4, by up to 0.04 eV. The relaxed IrO is taken as the quartet in every method. ωB97M-V is 0.36 eV from CCSD(T) for this value, so the main value is unsure. Its own record has more doubts.", "ωB97M-V": 0.08, "PBE0-D3(BJ)": 0.16, "r²SCAN-D4": 0.44, "B2GP-PLYP-D3(BJ)": 0.46, "CCSD(T)": 0.44}, {"member": "e⁻ + IrOBr2 → IrOBr + Br⁻", "note": "In the reference determinant of CCSD(T), IrOBr is a mixture of spins (⟨S²⟩ is 0.41, against 0.00 for a pure singlet), which makes CCSD(T) less sure.", "ωB97M-V": -0.72, "PBE0-D3(BJ)": -0.46, "r²SCAN-D4": -0.43, "B2GP-PLYP-D3(BJ)": -0.64, "CCSD(T)": -0.84}, {"member": "e⁻ + IrOBr3 → IrOBr2 + Br⁻", "ωB97M-V": -1.65, "PBE0-D3(BJ)": -1.47, "r²SCAN-D4": -1.38, "B2GP-PLYP-D3(BJ)": -1.3, "CCSD(T)": -1.5}, {"member": "e⁻ + IrOBr4 → IrOBr3 + Br⁻", "ωB97M-V": -2.48, "PBE0-D3(BJ)": -2.22, "r²SCAN-D4": -2.07, "B2GP-PLYP-D3(BJ)": -2.38, "CCSD(T)": -2.45}], "agreement": {"margin": 0.05, "all methods": {"on_each_member's_sign": {"agree": 4, "disagree": 0}, "on_each_pair's_order": {"agree": 6, "disagree": 0}}, "PBE0-D3(BJ) against ωB97M-V": {"on_each_member's_sign": {"agree": 4, "disagree": 0}, "on_each_pair's_order": {"agree": 6, "disagree": 0}, "mean_difference": 0.195, "mean_absolute_difference_as_percent_of_the_mean_size": 15.8, "mean_absolute_difference_in_changes_between_members_as_percent_of_their_mean_size": 7.2}, "r²SCAN-D4 against ωB97M-V": {"on_each_member's_sign": {"agree": 4, "disagree": 0}, "on_each_pair's_order": {"agree": 6, "disagree": 0}, "mean_difference": 0.333, "mean_absolute_difference_as_percent_of_the_mean_size": 27.0, "mean_absolute_difference_in_changes_between_members_as_percent_of_their_mean_size": 5.7}, "B2GP-PLYP-D3(BJ) against ωB97M-V": {"on_each_member's_sign": {"agree": 4, "disagree": 0}, "on_each_pair's_order": {"agree": 6, "disagree": 0}, "mean_difference": 0.227, "mean_absolute_difference_as_percent_of_the_mean_size": 18.5, "mean_absolute_difference_in_changes_between_members_as_percent_of_their_mean_size": 13.4}, "CCSD(T) against ωB97M-V": {"on_each_member's_sign": {"agree": 4, "disagree": 0}, "on_each_pair's_order": {"agree": 6, "disagree": 0}, "mean_difference": 0.105, "mean_absolute_difference_as_percent_of_the_mean_size": 13.4, "mean_absolute_difference_in_changes_between_members_as_percent_of_their_mean_size": 18.1}}}, {"quantity": "the threshold at 0 K of dissociative ionisation, in eV", "methods_and_checks": ["A threshold is the least energy that an electron has to bring for the parts at rest, with no barrier or resonance calculated, and a negative one means that the step gives out energy. Single points in PySCF, in a triple-zeta basis with diffuse functions (quadruple zeta for CCSD(T)), on ωB97X-D3(BJ) structures, with a shared spin–orbit shift and, unless the value is vertical, zero-point energy. A member may never have been made. Each ion has the lowest form that any start reached. Other isomers weren't searched for, and may lie lower. The check that follows covers only the members that are marked as within it. On 16 measured thresholds of dissociative ionisation (of halomethanes, three hydrides and three carbonyls), ωB97M-V is off by a mean of 0.25 eV (2.1%), which passes the limit of 3% that was set beforehand, as do its trends."], "members": [{"member": "e⁻ + IrOBr → IrO⁺ + Br + 2 e⁻", "note": "CCSD(T) is unsure, since its triples move it by 0.65 eV for this value. In the reference determinant of CCSD(T), IrOBr is a mixture of spins (⟨S²⟩ is 0.41, against 0.00 for a pure singlet), which makes CCSD(T) less sure.", "ωB97M-V": 12.67, "PBE0-D3(BJ)": 12.7, "r²SCAN-D4": 12.91, "B2GP-PLYP-D3(BJ)": 13.16, "CCSD(T)": 12.97}, {"member": "e⁻ + IrOBr2 → IrOBr⁺ + Br + 2 e⁻", "note": "In the reference determinant of CCSD(T), IrOBr⁺ is a mixture of spins (⟨S²⟩ is 0.95, against 0.75 for a pure doublet), which makes CCSD(T) and B2GP-PLYP-D3(BJ) less sure.", "ωB97M-V": 12.33, "PBE0-D3(BJ)": 12.48, "r²SCAN-D4": 12.53, "B2GP-PLYP-D3(BJ)": 12.51, "CCSD(T)": 12.28}, {"member": "e⁻ + IrOBr3 → IrOBr2⁺ + Br + 2 e⁻", "ωB97M-V": 11.08, "PBE0-D3(BJ)": 11.08, "r²SCAN-D4": 11.02, "B2GP-PLYP-D3(BJ)": 10.98, "CCSD(T)": 10.97}, {"member": "e⁻ + IrOBr4 → IrOBr3⁺ + Br + 2 e⁻", "note": "In the reference determinant of B2GP-PLYP-D3(BJ), IrOBr3⁺ is a mixture of spins (⟨S²⟩ is 0.92, against 0.75 for a pure doublet), which makes B2GP-PLYP-D3(BJ) less sure.", "ωB97M-V": 10.42, "PBE0-D3(BJ)": 10.42, "r²SCAN-D4": 10.37, "B2GP-PLYP-D3(BJ)": 10.43, "CCSD(T)": 10.36}], "agreement": {"margin": 0.05, "all methods": {"on_each_member's_sign": {"agree": 4, "disagree": 0}, "on_each_pair's_order": {"agree": 6, "disagree": 0}}, "PBE0-D3(BJ) against ωB97M-V": {"on_each_member's_sign": {"agree": 4, "disagree": 0}, "on_each_pair's_order": {"agree": 6, "disagree": 0}, "mean_difference": 0.045, "mean_absolute_difference_as_percent_of_the_mean_size": 0.4, "mean_absolute_difference_in_changes_between_members_as_percent_of_their_mean_size": 6.0}, "r²SCAN-D4 against ωB97M-V": {"on_each_member's_sign": {"agree": 4, "disagree": 0}, "on_each_pair's_order": {"agree": 6, "disagree": 0}, "mean_difference": 0.0825, "mean_absolute_difference_as_percent_of_the_mean_size": 1.2, "mean_absolute_difference_in_changes_between_members_as_percent_of_their_mean_size": 14.4}, "B2GP-PLYP-D3(BJ) against ωB97M-V": {"on_each_member's_sign": {"agree": 4, "disagree": 0}, "on_each_pair's_order": {"agree": 6, "disagree": 0}, "mean_difference": 0.145, "mean_absolute_difference_as_percent_of_the_mean_size": 1.7, "mean_absolute_difference_in_changes_between_members_as_percent_of_their_mean_size": 24.2}, "CCSD(T) against ωB97M-V": {"on_each_member's_sign": {"agree": 4, "disagree": 0}, "on_each_pair's_order": {"agree": 6, "disagree": 0}, "mean_difference": 0.02, "mean_absolute_difference_as_percent_of_the_mean_size": 1.1, "mean_absolute_difference_in_changes_between_members_as_percent_of_their_mean_size": 15.5}}}, {"quantity": "the threshold at 0 K of dissociative attachment, with the electron on what remains, in eV", "methods_and_checks": ["A threshold is the least energy that an electron has to bring for the parts at rest, with no barrier or resonance calculated, and a negative one means that the step gives out energy. Single points in PySCF, in a triple-zeta basis with diffuse functions (quadruple zeta for CCSD(T)), on ωB97X-D3(BJ) structures, with a shared spin–orbit shift and, unless the value is vertical, zero-point energy. A member may never have been made. Each ion has the lowest form that any start reached. Other isomers weren't searched for, and may lie lower. Thresholds of attachment aren't checked against measurements."], "members": [{"member": "e⁻ + IrOBr → IrO⁻ + Br", "note": "In the reference determinant of CCSD(T), IrOBr is a mixture of spins (⟨S²⟩ is 0.41, against 0.00 for a pure singlet), which makes CCSD(T) less sure.", "ωB97M-V": 1.42, "PBE0-D3(BJ)": 1.46, "r²SCAN-D4": 1.55, "B2GP-PLYP-D3(BJ)": 1.68, "CCSD(T)": 1.51}, {"member": "e⁻ + IrOBr2 → IrOBr⁻ + Br", "note": "The spin–orbit shift, which is only rough for a transition metal's ions, is 0.36 eV for this value. The quartet of IrOBr⁻ lies too close to its doublet to be sure of its spin. Its own record has more doubts.", "ωB97M-V": -0.22, "PBE0-D3(BJ)": 0.12, "r²SCAN-D4": 0.29, "B2GP-PLYP-D3(BJ)": 0.17, "CCSD(T)": -0.21}, {"member": "e⁻ + IrOBr3 → IrOBr2⁻ + Br", "ωB97M-V": -1.37, "PBE0-D3(BJ)": -1.0, "r²SCAN-D4": -0.73, "B2GP-PLYP-D3(BJ)": -0.78, "CCSD(T)": -1.08}, {"member": "e⁻ + IrOBr4 → IrOBr3⁻ + Br", "note": "In the reference determinant of CCSD(T), IrOBr3⁻ is a mixture of spins (⟨S²⟩ is 0.90, against 0.75 for a pure doublet), which makes CCSD(T) and B2GP-PLYP-D3(BJ) less sure.", "ωB97M-V": -2.94, "PBE0-D3(BJ)": -2.42, "r²SCAN-D4": -2.09, "B2GP-PLYP-D3(BJ)": -2.28, "CCSD(T)": -2.69}], "agreement": {"margin": 0.05, "all methods": {"on_each_member's_sign": {"agree": 3, "disagree": 1}, "on_each_pair's_order": {"agree": 6, "disagree": 0}}, "PBE0-D3(BJ) against ωB97M-V": {"on_each_member's_sign": {"agree": 3, "disagree": 1}, "on_each_pair's_order": {"agree": 6, "disagree": 0}, "mean_difference": 0.318, "mean_absolute_difference_as_percent_of_the_mean_size": 21.3, "mean_absolute_difference_in_changes_between_members_as_percent_of_their_mean_size": 10.3}, "r²SCAN-D4 against ωB97M-V": {"on_each_member's_sign": {"agree": 3, "disagree": 1}, "on_each_pair's_order": {"agree": 6, "disagree": 0}, "mean_difference": 0.533, "mean_absolute_difference_as_percent_of_the_mean_size": 35.8, "mean_absolute_difference_in_changes_between_members_as_percent_of_their_mean_size": 16.1}, "B2GP-PLYP-D3(BJ) against ωB97M-V": {"on_each_member's_sign": {"agree": 3, "disagree": 1}, "on_each_pair's_order": {"agree": 6, "disagree": 0}, "mean_difference": 0.475, "mean_absolute_difference_as_percent_of_the_mean_size": 31.9, "mean_absolute_difference_in_changes_between_members_as_percent_of_their_mean_size": 9.8}, "CCSD(T) against ωB97M-V": {"on_each_member's_sign": {"agree": 4, "disagree": 0}, "on_each_pair's_order": {"agree": 6, "disagree": 0}, "mean_difference": 0.16, "mean_absolute_difference_as_percent_of_the_mean_size": 10.8, "mean_absolute_difference_in_changes_between_members_as_percent_of_their_mean_size": 7.0}}}]}